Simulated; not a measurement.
{"material": "amorphous SiO₂/largely crystalline HfO₂ with an oxide layer of 75% Be and 25% Ce", "family": "dipole layers between amorphous silica and largely crystalline hafnia", "design": {"dopant": "Be", "codopant": "Ce", "share": 25}, "added_cations_1e14_per_cm2": {"Be": 5.44, "Ce": 1.81}, "method": "Learned potentials made this structure. NEP89 quenched the two films, and PET-MAD relaxed them, and then, with every mass set to 25 u, melted the middle of the stack at 5000 K, held it at 3200 K for 4.5 ps, cooled it to 1400 K in 9 ps and then to 100 K, and relaxed it. r²SCAN at 500 eV (PAW, Γ point, dipole correction) then relaxed it for up to 12 steps, towards 0.12 eV/Å. Atoms tagged 0 stayed where the potentials put them, and those tagged 2 moved as one body. The undoped stacks' and crystalline oxides' values were calculated beforehand in the DFT code, with the same PAW files. A threshold shift is the vacuum step of a blank, which is the same stack with a layer of HfO₂, less this stack's.", "check_against_measurements": "This method missed its check: for six elements, differences between mean shifts were 0.32 V off, where 0.25 was allowed and predicting no change gives 0.44. That supports a large change's direction, and not its size. The other quantities are unchecked. No measured shift was compared for Be. No measured shift was compared for Ce.", "limits": "There is no silicon channel, gate metal or fixed charge, and the layer was put at the interface by hand. The potentials have no explicit long-range electrostatics. PET-MAD's energies favour large dipoles more than r²SCAN's do, so it probably exaggerates differences between layers. The slab's free faces can set its gap. The melt's height is fixed by an assumed volume for each oxide, which the added thickness mostly repeats.", "note": "This is one small glass. Its step scatters from glass to glass by 0.6 to 1.2 V, depending on the layer, so only the mean of many is a prediction. A state's shares are as the DFT code divides it among the atoms, and another division would give other shares.", "zero_of_the_shifts": "The blank only adds HfO₂ to HfO₂, which should shift nothing, yet its vacuum step lies 0.26 ± 0.05 V from that of the stack with no layer, for an unknown cause. So the zero of these shifts is unsure by about that much, and those from the blank were mostly more negative than the measured ones. This layer's mean shift is negative from the blank and positive from the stack with no layer, so the calculation doesn't show which way it moves a threshold.", "threshold_shift_of_all_cells_V": {"mean": -0.1, "standard_error": 0.067, "cells": 124, "mean_from_the_stack_with_no_layer": 0.153}, "r2SCAN": {"vacuum_step_hafnia_less_silica_eV": -2.035, "slab_gap_eV": 0.823, "highest_filled_state_shares": {"O": 0.93, "Si": 0.04, "Hf": 0.0, "Be": 0.02, "Ce": 0.0}, "lowest_empty_state_shares": {"O": 0.03, "Si": 0.0, "Hf": 0.0, "Be": 0.0, "Ce": 0.97}, "threshold_shift_V": 0.646, "largest_force_left_eV_per_angstrom": 0.066, "dopants": {"Be": {"effective_coordination_number": 2.92, "oxygen_bond_angstrom": 1.544, "share_of_its_oxygens_on_Si": 0.63, "share_of_its_oxygens_on_Hf": 0.32}, "Ce": {"effective_coordination_number": 4.98, "oxygen_bond_angstrom": 2.253, "share_of_its_oxygens_on_Si": 0.7, "share_of_its_oxygens_on_Hf": 0.3}}, "Si_O_Si_bridges": 38, "oxygens_on_one_Si": 20, "O_O_bonds": 0}, "structure_from_the_learned_potentials": {"cell_angstrom": [10.5, 10.5, 28.0], "elements": "O O O Si O O Si Si O O O O O O Si O O Si Si O O O Si O O Si Si Si Si O O O Si Si O O O O O O O O O Si O Si O O O O O O Si Si Si O Si O Si O Si O O Si O Si Si O O O O O O O Hf O O O Hf O O O Hf O O O O Hf Hf Hf O Hf Hf Hf O Hf Hf O Hf O Hf Hf O O O Hf Hf O O O O O Hf O O O Hf O O O Hf Hf O Hf O Hf Hf O O O O O O O O O Hf O O O O O O O O Be Be Be Be O O O O O O O Ce O O Ce Be Be", "tags": "001010111011001110000110000011110101011110001100110011000111111100001100212122211211121222112121112111212212211112122212222121111112221122221212111111111111111111", "positions_angstrom": [[1.993, 1.491, 8.847], [4.124, 2.274, 7.45], [1.656, 9.171, 12.51], [9.264, 4.665, 5.926], [8.406, 9.245, 10.3], [5.684, 2.677, 5.419], [4.532, 9.881, 9.492], [4.607, 1.618, 11.469], [8.11, 1.251, 10.051], [8.797, 4.752, 7.48], [0.555, 8.572, 14.954], [0.652, 5.657, 9.338], [2.145, 7.383, 7.91], [10.11, 0.345, 8.602], [6.47, 4.117, 11.069], [9.558, 9.298, 12.845], [3.395, 3.563, 9.724], [0.971, 0.713, 7.84], [4.201, 2.12, 5.844], [4.209, 0.537, 5.482], [8.827, 8.846, 5.935], [7.782, 3.366, 11.644], [8.64, 10.492, 9.196], [0.707, 1.694, 6.557], [6.186, 9.282, 5.915], [2.077, 8.446, 6.677], [9.853, 7.606, 6.245], [4.667, 9.713, 6.303], [5.125, 1.338, 14.266], [3.492, 7.547, 11.788], [6.126, 5.509, 11.808], [6.733, 4.389, 9.445], [0.854, 7.152, 8.875], [9.938, 3.86, 14.018], [7.365, 2.613, 7.549], [5.323, 3.049, 11.356], [4.688, 10.034, 7.891], [3.089, 9.551, 10.146], [2.98, 4.43, 12.373], [1.08, 8.041, 10.228], [8.028, 6.463, 14.102], [10.065, 7.369, 7.872], [2.804, 2.816, 5.271], [7.881, 3.848, 8.467], [4.914, 0.843, 10.098], [8.881, 2.434, 10.909], [1.689, 9.894, 7.282], [1.978, 3.761, 7.548], [1.013, 3.506, 10.752], [9.045, 6.982, 11.616], [3.549, 8.567, 6.002], [7.71, 10.076, 7.939], [2.323, 8.54, 11.175], [2.535, 3.462, 11.143], [2.926, 2.761, 8.417], [8.186, 3.61, 5.253], [1.425, 3.113, 6.163], [5.588, 8.777, 9.942], [8.646, 8.476, 11.849], [0.568, 0.539, 14.048], [8.285, 5.718, 15.477], [0.846, 3.072, 13.968], [6.048, 2.725, 17.326], [0.496, 9.515, 13.608], [9.304, 6.249, 5.509], [7.235, 2.443, 5.927], [7.643, 9.903, 6.328], [7.726, 0.898, 5.636], [9.213, 3.462, 9.558], [3.036, 1.978, 11.759], [0.268, 4.088, 5.592], [0.856, 7.983, 5.694], [8.274, 4.87, 22.695], [3.698, 6.761, 16.975], [1.73, 3.117, 22.319], [6.876, 4.686, 18.829], [8.272, 1.371, 22.691], [0.258, 10.118, 20.934], [9.645, 8.368, 21.22], [3.59, 1.513, 14.746], [8.796, 6.521, 16.837], [0.256, 3.12, 20.932], [5.166, 8.371, 17.201], [3.609, 3.764, 16.779], [9.348, 4.971, 19.008], [2.981, 10.125, 20.736], [6.798, 0.97, 18.75], [1.73, 10.118, 22.321], [1.731, 6.617, 22.315], [6.981, 6.618, 22.323], [9.416, 10.157, 17.051], [2.691, 3.258, 18.536], [4.397, 8.37, 21.217], [2.869, 10.31, 18.562], [3.025, 8.37, 22.687], [8.225, 10.009, 18.675], [7.805, 6.616, 18.636], [9.325, 8.247, 19.041], [6.977, 3.117, 22.32], [4.569, 10.336, 17.386], [7.704, 2.816, 18.694], [0.045, 4.993, 17.437], [0.582, 1.369, 22.747], [4.114, 8.319, 19.034], [3.025, 4.867, 22.685], [9.644, 1.368, 21.22], [0.13, 1.404, 17.425], [5.833, 8.372, 22.747], [5.506, 3.117, 20.929], [4.141, 1.578, 19.047], [1.613, 1.474, 18.838], [1.585, 4.946, 18.857], [7.242, 2.586, 15.469], [2.983, 6.62, 20.731], [0.986, 6.703, 17.15], [5.509, 6.62, 20.933], [4.392, 1.367, 21.22], [0.584, 4.871, 22.745], [9.751, 4.829, 15.412], [8.232, 10.118, 20.736], [6.98, 10.118, 22.319], [9.642, 4.869, 21.22], [8.275, 8.368, 22.693], [5.349, 4.712, 17.405], [0.584, 8.366, 22.746], [2.563, 6.772, 18.634], [0.365, 8.683, 16.917], [0.978, 3.214, 17.081], [4.106, 5.673, 14.476], [8.774, 2.597, 17.011], [5.558, 2.966, 14.279], [8.231, 6.618, 20.737], [0.259, 6.618, 20.925], [5.832, 4.868, 22.744], [9.403, 1.357, 19.109], [6.892, 8.632, 18.268], [4.396, 4.868, 21.215], [5.831, 1.368, 22.746], [2.978, 3.114, 20.732], [3.023, 1.37, 22.695], [4.157, 4.848, 19.07], [8.228, 3.122, 20.735], [1.49, 10.394, 16.942], [5.511, 10.119, 20.927], [9.76, 4.857, 12.826], [5.35, 1.191, 18.038], [0.297, 1.717, 13.168], [4.02, 6.802, 15.464], [6.788, 8.985, 10.712], [6.159, 6.565, 17.42], [7.086, 4.674, 15.865], [9.918, 1.796, 11.903], [1.644, 8.589, 18.622], [6.339, 0.783, 15.189], [7.018, 8.569, 12.166], [4.918, 8.028, 15.173], [3.179, 3.602, 14.348], [8.756, 2.775, 14.257], [5.176, 0.76, 12.737], [5.202, 7.047, 12.895], [0.181, 4.372, 9.86], [8.904, 6.074, 12.806]]}, "structure_after_r2SCAN": {"cell_angstrom": [10.5, 10.5, 28.0], "elements": "O O O Si O O Si Si O O O O O O Si O O Si Si O O O Si O O Si Si Si Si O O O Si Si O O O O O O O O O Si O Si O O O O O O Si Si Si O Si O Si O Si O O Si O Si Si O O O O O O O Hf O O O Hf O O O Hf O O O O Hf Hf Hf O Hf Hf Hf O Hf Hf O Hf O Hf Hf O O O Hf Hf O O O O O Hf O O O Hf O O O Hf Hf O Hf O Hf Hf O O O O O O O O O Hf O O O O O O O O Be Be Be Be O O O O O O O Ce O O Ce Be Be", "tags": "001010111011001110000110000011110101011110001100110011000111111100001100212122211211121222112121112111212212211112122212222121111112221122221212111111111111111111", "positions_angstrom": [[1.993, 1.491, 8.847], [4.124, 2.274, 7.45], [1.591, 9.34, 12.423], [9.264, 4.665, 5.926], [8.364, 9.315, 10.259], [5.684, 2.677, 5.419], [4.491, 9.904, 9.481], [4.635, 1.653, 11.419], [8.072, 1.301, 9.995], [8.797, 4.752, 7.48], [0.516, 8.615, 14.828], [0.679, 5.67, 9.367], [2.145, 7.383, 7.91], [10.11, 0.345, 8.602], [6.503, 4.14, 11.042], [9.501, 9.403, 12.79], [3.439, 3.582, 9.691], [0.971, 0.713, 7.84], [4.201, 2.12, 5.844], [4.209, 0.537, 5.482], [8.827, 8.846, 5.935], [7.801, 3.372, 11.622], [8.631, 10.54, 9.164], [0.707, 1.694, 6.557], [6.186, 9.282, 5.915], [2.077, 8.446, 6.677], [9.853, 7.606, 6.245], [4.667, 9.713, 6.303], [5.218, 1.373, 14.166], [3.346, 7.594, 11.73], [6.19, 5.549, 11.75], [6.744, 4.421, 9.428], [0.854, 7.152, 8.875], [10.078, 3.969, 13.748], [7.365, 2.613, 7.549], [5.352, 3.077, 11.302], [4.688, 10.034, 7.891], [3.032, 9.626, 10.107], [3.037, 4.561, 12.249], [1.014, 8.12, 10.177], [8.226, 6.611, 13.828], [10.065, 7.369, 7.872], [2.804, 2.816, 5.271], [7.881, 3.848, 8.467], [4.892, 0.874, 10.048], [8.886, 2.443, 10.858], [1.689, 9.894, 7.282], [1.978, 3.761, 7.548], [1.055, 3.5, 10.709], [9.147, 7.099, 11.397], [3.549, 8.567, 6.002], [7.71, 10.076, 7.939], [2.234, 8.636, 11.119], [2.573, 3.522, 11.089], [2.926, 2.761, 8.417], [8.186, 3.61, 5.253], [1.425, 3.113, 6.163], [5.493, 8.778, 10.024], [8.662, 8.537, 11.77], [0.502, 0.634, 14.039], [8.452, 5.851, 15.186], [0.96, 3.14, 13.73], [6.127, 2.952, 17.017], [0.44, 9.617, 13.549], [9.304, 6.249, 5.509], [7.235, 2.443, 5.927], [7.643, 9.903, 6.328], [7.726, 0.898, 5.636], [9.227, 3.482, 9.542], [3.087, 2.069, 11.778], [0.268, 4.088, 5.592], [0.856, 7.983, 5.694], [8.374, 5.071, 22.35], [3.846, 6.888, 16.694], [1.83, 3.318, 21.974], [6.939, 4.941, 18.462], [8.372, 1.572, 22.346], [0.359, 10.319, 20.589], [9.745, 8.568, 20.875], [3.701, 1.555, 14.678], [8.955, 6.656, 16.545], [0.357, 3.32, 20.587], [5.262, 8.554, 16.887], [3.694, 3.933, 16.474], [9.42, 5.12, 18.694], [3.082, 10.326, 20.391], [6.882, 1.197, 18.419], [1.831, 10.319, 21.976], [1.831, 6.818, 21.97], [7.082, 6.818, 21.978], [9.466, 10.358, 16.735], [2.788, 3.408, 18.222], [4.497, 8.571, 20.872], [2.951, 10.466, 18.232], [3.125, 8.571, 22.342], [8.275, 10.24, 18.335], [7.886, 6.81, 18.282], [9.457, 8.461, 18.65], [7.078, 3.318, 21.975], [4.678, 10.516, 17.084], [7.791, 3.066, 18.371], [0.164, 5.13, 17.155], [0.682, 1.57, 22.402], [4.226, 8.488, 18.695], [3.125, 5.068, 22.34], [9.745, 1.569, 20.875], [0.231, 1.553, 17.072], [5.934, 8.573, 22.402], [5.607, 3.318, 20.584], [4.237, 1.772, 18.716], [1.707, 1.635, 18.508], [1.67, 5.079, 18.583], [7.366, 2.72, 15.196], [3.084, 6.82, 20.386], [1.117, 6.836, 16.89], [5.61, 6.821, 20.588], [4.492, 1.568, 20.875], [0.684, 5.072, 22.4], [9.918, 4.971, 15.112], [8.333, 10.319, 20.391], [7.08, 10.319, 21.974], [9.743, 5.069, 20.875], [8.375, 8.569, 22.348], [5.43, 4.955, 17.009], [0.684, 8.566, 22.401], [2.674, 6.897, 18.327], [0.376, 8.794, 16.794], [1.1, 3.366, 16.756], [4.367, 5.731, 14.345], [8.877, 2.815, 16.72], [5.63, 3.008, 14.082], [8.332, 6.819, 20.392], [0.359, 6.818, 20.58], [5.933, 5.069, 22.399], [9.504, 1.55, 18.775], [6.965, 8.798, 18.021], [4.496, 5.069, 20.87], [5.931, 1.568, 22.401], [3.078, 3.315, 20.387], [3.124, 1.571, 22.35], [4.256, 5.06, 18.719], [8.329, 3.323, 20.39], [1.547, 10.484, 16.692], [5.611, 10.32, 20.582], [9.882, 4.924, 12.522], [5.439, 1.403, 17.711], [0.321, 1.761, 13.059], [4.128, 6.941, 15.196], [6.788, 8.991, 10.642], [6.334, 6.784, 16.94], [7.248, 4.808, 15.54], [9.96, 1.775, 11.785], [1.757, 8.723, 18.395], [6.491, 0.873, 15.042], [7.039, 8.554, 12.092], [4.905, 8.22, 14.845], [3.287, 3.654, 14.177], [8.907, 2.884, 14.023], [5.226, 0.762, 12.65], [5.175, 7.16, 12.664], [0.189, 4.391, 9.877], [9.044, 6.158, 12.545]]}, "run_times": ["melt and quench of 2 cells with the learned potential PET-MAD, 64 runs (162 atoms): 1,854 to 4,591 s each on 4 vCPUs (AMD EPYC, Intel Xeon).", "r²SCAN relaxation, 128 runs (162 atoms): 320 to 6,192 s each on 16 vCPUs (AMD EPYC, Intel Xeon).", "HSE06 single point, 4 runs (162 atoms): 455 to 1,738 s each on 16 vCPUs (AMD EPYC, Intel Xeon)."]}